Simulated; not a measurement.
{"material": "amorphous Ga₁₃Te₆₉Se₁₈", "nominal_atomic_percent": {"Ga": 13.0, "Se": 18.0, "Te": 69.0}, "how_its_cells_were_made": "A learned potential (a NEP) cooled 6 melts of about 100 atoms (starting temperature 1200 K) at 0.7 K/ps, under 0.3 GPa, and another, PET-MAD, annealed them. VASP, in r²SCAN+rVV10 without spin, then relaxed each glass's atoms and volume at 0 K. The melts were cooled under a load, which was chosen to bring six trial glasses near their measured densities. So fast a quench leaves more disorder than a real glass has, and the composition may really crystallise or unmix.", "cell": "Number 3 of 6. One cell's values scatter about the glass's.", "atoms_in_the_cell": {"Ga": 12, "Se": 18, "Te": 68}, "structure": {"method": "A learned potential's quench, last relaxed in r²SCAN+rVV10 by our DFT code.", "cubic_cell_side_angstrom": 14.905, "positions_angstrom": {"Ga": [[13.56, 8.95, 5.79], [13.41, 6.87, 8.85], [9.2, 3.46, 11.24], [3.11, 11.3, 9.51], [6.6, 10.58, 12.75], [9.77, 6.07, 13.98], [4.15, 8.18, 10.81], [1.23, 8.35, 8.49], [4.82, 8.98, 7.08], [6.98, 9.82, 9.25], [13.71, 12.01, 3.74], [2.06, 10.56, 5.62]], "Se": [[2.89, 10.04, 11.48], [3.52, 7.46, 8.52], [14.82, 7.09, 6.8], [5.17, 11.13, 8.19], [8.39, 7.88, 14.73], [6.51, 8.58, 11.29], [7.49, 1.77, 10.59], [7.1, 8.14, 7.46], [11.1, 2.1, 11.79], [12.5, 10.27, 7.48], [0.19, 9.96, 4.19], [8.26, 4.33, 13.25], [14.88, 7.89, 10.42], [3.74, 5.96, 11.74], [1.26, 10.69, 7.93], [14.78, 13.5, 2.18], [3.85, 9.18, 4.95], [11.92, 10.79, 2.7]], "Te": [[6.57, 1.87, 4.76], [3.63, 2.59, 9.61], [11.16, 8.15, 8.26], [14.86, 12.43, 11.99], [8.44, 14.37, 14.7], [0.94, 5.37, 14.39], [9.1, 11.3, 9.54], [14.4, 3.03, 7.83], [1.0, 2.48, 3.08], [12.26, 0.7, 2.65], [9.48, 5.05, 9.17], [3.44, 14.35, 3.25], [8.84, 10.93, 5.67], [4.85, 1.62, 1.28], [1.0, 3.95, 11.96], [2.85, 13.08, 5.73], [4.14, 13.94, 12.37], [2.47, 13.78, 10.0], [2.81, 4.66, 6.32], [9.17, 10.11, 13.68], [5.74, 14.07, 0.23], [6.69, 5.77, 9.03], [8.28, 13.51, 6.7], [10.89, 0.7, 8.79], [0.43, 10.03, 0.36], [6.49, 12.83, 11.39], [2.81, 2.14, 5.32], [10.37, 9.16, 10.9], [3.42, 8.4, 14.61], [12.66, 12.75, 10.37], [7.91, 10.96, 3.13], [13.28, 2.06, 5.02], [10.2, 14.45, 4.21], [14.86, 4.89, 3.64], [11.65, 6.45, 12.17], [14.5, 1.66, 12.74], [8.76, 2.17, 2.95], [11.59, 5.41, 5.32], [13.1, 3.49, 14.83], [13.82, 7.42, 13.66], [13.6, 0.51, 9.19], [12.08, 14.1, 14.49], [6.23, 14.05, 4.7], [5.29, 10.35, 0.13], [9.99, 12.4, 1.85], [5.15, 5.56, 5.14], [7.3, 1.91, 7.76], [10.69, 1.78, 6.22], [10.76, 1.99, 14.32], [4.93, 6.12, 14.02], [13.22, 11.22, 13.97], [1.8, 6.66, 2.44], [8.1, 6.59, 3.37], [11.53, 8.02, 4.33], [13.23, 12.94, 6.13], [12.75, 4.43, 9.54], [4.22, 5.23, 2.51], [11.14, 5.23, 1.29], [10.47, 13.26, 12.41], [8.83, 5.36, 5.67], [12.64, 7.59, 1.47], [7.33, 4.34, 1.84], [2.03, 12.21, 1.54], [1.64, 0.52, 14.29], [0.5, 14.63, 6.02], [5.78, 3.66, 11.1], [3.18, 2.84, 14.2], [4.88, 0.53, 8.35]]}}, "density": {"method": "The volume that VASP's r²SCAN+rVV10 gave after the learned potential's quench.", "known_error": "It was about 4% under the measured density in 32 chalcogenide glasses and films.", "g_per_cm3": 5.48}, "thermal_conductivity": {"method": "Calculated by the harmonic theory of Allen and Feldman, in r²SCAN+rVV10 without spin, by our plane-wave PAW DFT code. That relaxed the cell's atoms again at its volume, to 0.003 eV/Å, and found its force constants by perturbation theory, at 420 eV and Γ. They were interpolated to 4×4×4 wavevectors, with the long-ranged forces of the Born charges. A mode's diffusivity sums its couplings to the others by the heat flux, and we gave that sum's delta function a Gaussian's standard deviation of 0.29 meV, which is four spacings of the lower half of the modes. The modes have Bose–Einstein statistics, and the structure is frozen at every temperature. Anharmonicity, the long free paths of sound waves, any electrons' heat and a film's interfaces are left out.", "known_error": "It usually reads low, and it failed its check on changes. For about 35 chalcogenide glasses and films at room temperature, it gave a median of about 0.75 of the measured value, and 0.6 to 1.15 for eight in ten. Most bulk selenides read about 0.7, as did Ge₂Sb₂Te₅, the best-measured film, while one laboratory's films and two Te-rich glasses mostly read high. It followed the changes among bulk Ge–Ga–Se glasses, but among like tellurides it did worse than assuming none. Other temperatures are unchecked, and many such glasses soften or crystallise below 600 K.", "at_300_k_w_per_m_k": 0.134, "along_x_y_and_z_at_300_k_w_per_m_k": [0.151, 0.124, 0.126], "by_temperature_w_per_m_k": {"100 K": 0.126, "150 K": 0.131, "200 K": 0.132, "250 K": 0.133, "300 K": 0.134, "400 K": 0.134, "500 K": 0.135, "600 K": 0.135}}, "dielectric_response": {"method": "Perturbation theory in r²SCAN+rVV10 by our DFT code, on one shifted k-point, with the ions' part from the harmonic modes at Γ. One soft mode can dominate that part in a cell.", "known_error": "These weren't checked against measurements, and defect levels in a quenched cell's gap can inflate them. In 99 chalcogenide cells the electronic constant was a median 6% above that of a method in VASP, and the static one 9%. In this cell, the program warned that the k-points may be too few for this response.", "electronic_dielectric_constant": 15.6, "static_dielectric_constant": 41.7, "mean_born_charges_e": {"Ga": 2.66, "Se": -1.94, "Te": 0.05}}, "run_times": ["r²SCAN+rVV10 relaxation, perturbation theory with a field and Allen–Feldman sums in our DFT code (98 atoms): 4,518 s on 16 vCPUs (AMD EPYC)."]}